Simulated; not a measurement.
{"material": "Ca2Pd2In", "space_group": "C2/c (15)", "method": "Plane-wave PAW DFT in our DFT code, on a perfect, fully ordered crystal, which may really be disordered, or stable only at another pressure or temperature. The main method, r²SCAN, relaxed it at 0 K within its space group, and searched its primitive cell for a lower electronic or magnetic state. Its Fermi surface is in r²SCAN, PBEsol, LAK (the meta-GGA of Lebeda, Aschebrock and Kümmel), HSE06 and r²SCAN with spin–orbit coupling, all from that structure and any moments, with no further search. Spin–orbit coupling is left out unless it's named. The interpolated bands were cut into sheets at a row of energies, for a thermal mean at 295 K, and Chambers's formula was summed over the electrons' semiclassical orbits on them, without magnetic breakdown. Except in any section on phonons, the scattering isn't calculated. Every state is assumed to have either the same mean free path λ or the same relaxation time, whose size then cancels from the weak-field Hall coefficient. In r²SCAN, PBEsol, LAK, HSE06 and r²SCAN with spin–orbit coupling the sheets are the program's coarser ones, since the run with the usual ones failed. The Hall tensors for assumed scattering in r²SCAN, PBEsol, LAK, HSE06 and r²SCAN with spin–orbit coupling, at 295 K, and any bands' parts of them, come instead from further runs, in which our own code summed the weak-field limit of Chambers's formula over the sheets' triangles, with no orbits. Those sheets were cut at the usual accuracy, though in PBEsol, LAK, HSE06 and r²SCAN with spin–orbit coupling without the program's optional refinement.", "definitions": "The Hall tensor R is that of E = (R B) × J, and is negative for electrons. Its mean is a third of its trace. The Hall density is 1/|eR|, from that mean, and counts the carriers only for a single round pocket. ρλ is the resistivity times an equal path, and its mean is that of the mean conductivity. The Hall mobility is the size of the mean R over the mean resistivity, so in an anisotropic metal it mixes directions. It's left out where the anisotropy is extreme, or puts it above the mobility for every choice of axes. The ballistic conductance is per area of the named plane. x lies along a, y in the plane of a and b, and z at right angles to both.", "tests": "Our tests, as shares of a Hall tensor's largest component (or of 0.5e-10 m³/C, if that is more), for assumed scattering: in the main method, finer meshes and sheets moved about 4,000 metals' tensors at 0 K by a median 0.3%, about one in 100 by over 10%, and the worst by 56%. Our own sum over the triangles stands in for the orbits where the usual sheets failed, where ρλ differs over tenfold between directions, or where the tensors at 0 and 295 K lie very far apart. In PBEsol, VASP with BoltzTraP2 repeated 131 cells of up to 8 atoms within a median 2.5% for equal paths and 5% for equal times, though a tenth were over about 20% off, and the worst 73%. The finer settings moved the mean transverse magnetoresistance at 100 T nm by a median 0.3% of itself and up to 20%, where it's over 0.001%. HSE06's k-mesh is twice as coarse as the others', and neither it nor the phonons' meshes were tested.", "lab_check": "Our Hall coefficients missed their lab check, which was fixed beforehand for equal paths. In 15 nonmagnetic compounds at room temperature, two of them silicides and none an aluminide, the main method's differed from the measured ones by a median 59%, with one sign wrong, and 5 of 14 elements' signs were wrong too. For equal times the compounds' differed by 57%, with no sign wrong. With the phonons' own scattering they differed by 39%, with no sign wrong, in the 14 that gave a value. Most of the measurements are of films or were read off figures, and three doubtful ones were left out. Other studies of three of our worst misses, which we looked for only afterwards, differ from those used by up to tenfold and lie nearer to ours, so these figures may overstate our errors up to twofold.", "doubts": ["Some of these results are doubtful; see the notes after them."], "with_the_phonons'_scattering": "Its phonons weren't calculated, so its stability is unchecked too.", "Hall_coefficient_at_295_K_for_assumed_scattering_1e-10_m3_C": {"r²SCAN": {"equal_mean_free_paths": {"xx": -6.36, "xz": -1.41, "yy": 2.42, "zx": -0.883, "zz": 6.84, "mean": 0.968}, "equal_relaxation_times": {"xx": -5.52, "xz": 0.236, "yy": -2.25, "zx": 0.959, "zz": -2.67, "mean": -3.48}}, "PBEsol": {"equal_mean_free_paths": {"xx": -8.77, "xz": -2.0, "yy": 3.66, "zx": -2.37, "zz": 3.61, "mean": -0.5}, "equal_relaxation_times": {"xx": -6.47, "xz": -1.07, "yy": -1.22, "zx": -1.97, "zz": -3.84, "mean": -3.84}}, "LAK": {"equal_mean_free_paths": {"xx": -6.21, "xz": -1.22, "yy": 2.04, "zx": 0.232, "zz": 7.66, "mean": 1.16}, "equal_relaxation_times": {"xx": -5.45, "xz": 0.527, "yy": -2.74, "zx": 2.14, "zz": -0.828, "mean": -3.0}}, "HSE06": {"equal_mean_free_paths": {"xx": -7.33, "xz": -2.42, "yy": 2.68, "zx": -2.37, "zz": 6.54, "mean": 0.627}, "equal_relaxation_times": {"xx": -6.48, "xz": -0.48, "yy": -2.15, "zx": -0.29, "zz": -2.39, "mean": -3.67}}, "r²SCAN with spin–orbit coupling": {"equal_mean_free_paths": {"xx": -6.53, "xz": -1.27, "yy": 2.81, "zx": -0.655, "zz": 7.32, "mean": 1.2}, "equal_relaxation_times": {"xx": -5.94, "xz": 0.083, "yy": -2.4, "zx": 0.686, "zz": -2.6, "mean": -3.65}}}, "its_mean_for_equal_paths": {"sign": "The methods disagree on its sign.", "range_across_methods_1e-10_m3_C": 1.7, "as_percent_of_their_mean_size": 190.0, "equal_times_give_the_opposite_sign_in": ["r²SCAN", "LAK", "HSE06", "r²SCAN with spin–orbit coupling"]}, "by_band_in_r²SCAN_for_equal_paths": {"about": "The bands near the Fermi level, upwards in energy, but for those with next to no part. Two that a screw axis sticks together on a face of the zone count as one.", "bands": [{"percent_of_the_conductivity": 0.1, "part_of_the_mean_Hall_coefficient_1e-10_m3_C": 0.143}, {"percent_of_the_conductivity": 1.6, "part_of_the_mean_Hall_coefficient_1e-10_m3_C": 1.1}, {"percent_of_the_conductivity": 48.9, "part_of_the_mean_Hall_coefficient_1e-10_m3_C": 9.04}, {"percent_of_the_conductivity": 49.4, "part_of_the_mean_Hall_coefficient_1e-10_m3_C": -9.15}, {"percent_of_the_conductivity": 0.1, "part_of_the_mean_Hall_coefficient_1e-10_m3_C": -0.161}]}, "magnetoresistance": {"about": "The rise of the resistivity in a field, in % and to no finer than 0.001, for equal paths. It depends only on the field times the path. A mean is over fields and currents along x, y and z. These values have no lab check.", "transverse_mean": {"r²SCAN": {"100 T nm": 3.1, "1000 T nm": 57.0}, "PBEsol": {"100 T nm": 3.3, "1000 T nm": 58.0}, "LAK": {"100 T nm": 3.1, "1000 T nm": 56.0}, "HSE06": {"100 T nm": 3.3, "1000 T nm": 58.0}, "r²SCAN with spin–orbit coupling": {"100 T nm": 3.0, "1000 T nm": 56.0}}, "longitudinal_mean": {"r²SCAN": {"100 T nm": 1.8, "1000 T nm": 32.0}, "PBEsol": {"100 T nm": 1.8, "1000 T nm": 31.0}, "LAK": {"100 T nm": 1.8, "1000 T nm": 33.0}, "HSE06": {"100 T nm": 2.0, "1000 T nm": 33.0}, "r²SCAN with spin–orbit coupling": {"100 T nm": 1.7, "1000 T nm": 31.0}}, "in_r²SCAN_at_100_T_nm": {"field along x": {"current along x": 2.3, "current along y": 1.8, "current along z": 3.2}, "field along y": {"current along x": 4.8, "current along y": 1.4, "current along z": 4.2}, "field along z": {"current along x": 3.0, "current along y": 1.7, "current along z": 1.6}}}, "Fermi_surface": {"r²SCAN": {"rho_lambda_1e-16_ohm_m2": {"xx": 37.3, "xz": 2.41, "yy": 43.0, "zx": 2.41, "zz": 23.5, "mean": 32.2}, "mean_speed_1e5_m_s": 5.8, "ballistic_conductance_1e15_S_m2": {"(001)": 0.278, "(100)": 0.212, "(010)": 0.193, "(110)": 0.196, "(101)": 0.261, "(011)": 0.228, "(111)": 0.227}}, "PBEsol": {"rho_lambda_1e-16_ohm_m2": {"xx": 35.0, "xz": 1.44, "yy": 40.1, "zx": 1.44, "zz": 22.3, "mean": 30.4}, "mean_speed_1e5_m_s": 5.38, "ballistic_conductance_1e15_S_m2": {"(001)": 0.294, "(100)": 0.226, "(010)": 0.206, "(110)": 0.209, "(101)": 0.279, "(011)": 0.242, "(111)": 0.243}}, "LAK": {"rho_lambda_1e-16_ohm_m2": {"xx": 39.3, "xz": 3.91, "yy": 43.8, "zx": 3.91, "zz": 23.1, "mean": 32.4}, "mean_speed_1e5_m_s": 5.96, "ballistic_conductance_1e15_S_m2": {"(001)": 0.283, "(100)": 0.204, "(010)": 0.188, "(110)": 0.192, "(101)": 0.255, "(011)": 0.228, "(111)": 0.223}}, "HSE06": {"rho_lambda_1e-16_ohm_m2": {"xx": 38.2, "xz": 2.89, "yy": 42.8, "zx": 2.89, "zz": 22.5, "mean": 31.7}, "mean_speed_1e5_m_s": 6.84, "ballistic_conductance_1e15_S_m2": {"(001)": 0.289, "(100)": 0.212, "(010)": 0.193, "(110)": 0.196, "(101)": 0.265, "(011)": 0.234, "(111)": 0.231}}, "r²SCAN with spin–orbit coupling": {"rho_lambda_1e-16_ohm_m2": {"xx": 38.2, "xz": 2.45, "yy": 43.3, "zx": 2.45, "zz": 23.9, "mean": 32.8}, "mean_speed_1e5_m_s": 5.73, "ballistic_conductance_1e15_S_m2": {"(001)": 0.273, "(100)": 0.208, "(010)": 0.191, "(110)": 0.194, "(101)": 0.256, "(011)": 0.225, "(111)": 0.223}}}, "at_0_K": {"Hall_coefficient_1e-10_m3_C": {"r²SCAN": {"equal_mean_free_paths": {"xx": -5.76, "xz": -1.7, "yy": 1.47, "zx": -1.79, "zz": 5.84, "mean": 0.516}, "equal_relaxation_times": {"xx": -5.3, "xz": 0.577, "yy": -1.86, "zx": 1.51, "zz": -3.31, "mean": -3.49}}}, "largest_change_of_a_component_with_finer_meshes_and_sheets_in_r²SCAN": {"equal_mean_free_paths": {"1e-10_m3_C": 0.017, "percent_of_the_largest_component": 0.3}, "equal_relaxation_times": {"1e-10_m3_C": 0.012, "percent_of_the_largest_component": 0.2}}}, "copper_calculated_likewise": {"Hall_coefficient_at_295_K_1e-10_m3_C": {"with_the_phonons'_scattering": {"r²SCAN": -0.399, "PBEsol": -0.389, "RPBE": -0.477}, "equal_mean_free_paths": {"r²SCAN": -0.357, "PBEsol": -0.358, "LAK": -0.35, "HSE06": -0.375}, "equal_relaxation_times": {"r²SCAN": -0.452, "PBEsol": -0.453, "LAK": -0.444, "HSE06": -0.472}}, "transverse_magnetoresistance_at_100_T_nm_percent": {"r²SCAN": 0.027, "PBEsol": 0.027, "LAK": 0.027, "HSE06": 0.028}}, "structure_in_r²SCAN": {"conventional_cell": {"lengths_A": [10.1509, 5.7308, 8.1559], "angles_deg": [90.0, 104.71, 90.0]}, "primitive_vectors_A": [[5.0754, -2.8654, 0.0], [5.0754, 2.8654, 0.0], [-2.0706, 0.0, 7.8887]], "fractional_sites": [["Ca", 0.0017, 0.296, 0.1493], ["Ca", 0.704, 0.9983, 0.3507], ["Ca", 0.9983, 0.704, 0.8507], ["Ca", 0.296, 0.0017, 0.6493], ["Pd", 0.772, 0.4958, 0.5028], ["Pd", 0.5042, 0.228, 0.9972], ["Pd", 0.228, 0.5042, 0.4972], ["Pd", 0.4958, 0.772, 0.0028], ["In", 0.3481, 0.6519, 0.25], ["In", 0.6519, 0.3481, 0.75]]}, "notes_on_the_results": {"doubts": ["The mean Hall coefficient's sign depends on the scattering: r²SCAN's for equal paths is the opposite of that for equal times, and so may be wrong.", "In r²SCAN its bands' parts of the mean Hall coefficient for equal paths nearly cancel, so unequal scattering could change even its sign."]}, "run_times": ["r²SCAN relaxation of the crystal, with a search for lower electronic states, in our DFT code (10 atoms): 557 s on 32 vCPUs (AMD EPYC 9755).", "r²SCAN Fermi sheets at 295 K, with their orbits in a magnetic field, in our DFT code, in which at least one calculation stopped for want of memory: 102 s on 16 vCPUs (AMD EPYC).", "r²SCAN Fermi sheets at 295 K, with their orbits in a magnetic field, in our DFT code (10 atoms): 96 s on 16 vCPUs (AMD EPYC).", "r²SCAN Fermi sheets at 0 K, with their orbits in a magnetic field, in our DFT code, 2 runs (10 atoms): 59 to 183 s each on 16 vCPUs (Intel Xeon).", "PBEsol Fermi sheets at 295 K, with their orbits in a magnetic field, in our DFT code, in which at least one calculation stopped for want of memory: 216 s on 16 vCPUs (Intel Xeon).", "PBEsol Fermi sheets at 295 K, with their orbits in a magnetic field, in our DFT code (10 atoms): 54 s on 16 vCPUs (AMD EPYC).", "LAK Fermi sheets at 295 K, with their orbits in a magnetic field, in our DFT code, in which at least one calculation stopped for want of memory: 162 s on 16 vCPUs (Intel Xeon).", "LAK Fermi sheets at 295 K, with their orbits in a magnetic field, in our DFT code (10 atoms): 162 s on 16 vCPUs (Intel Xeon).", "HSE06 Fermi sheets at 295 K, with their orbits in a magnetic field, in our DFT code, in which at least one calculation stopped for want of memory: 322 s on 16 vCPUs (AMD EPYC).", "HSE06 Fermi sheets at 295 K, with their orbits in a magnetic field, in our DFT code (10 atoms): 309 s on 16 vCPUs (Intel Xeon).", "r²SCAN with spin–orbit coupling Fermi sheets at 295 K, with their orbits in a magnetic field, in our DFT code, in which at least one calculation stopped for want of memory: 374 s on 16 vCPUs (AMD EPYC).", "r²SCAN with spin–orbit coupling Fermi sheets at 295 K, with their orbits in a magnetic field, in our DFT code (10 atoms): 626 s on 16 vCPUs (Intel Xeon).", "r²SCAN Fermi sheets at 295 K, for the sum over their triangles, in our DFT code (10 atoms): 611 s on 16 vCPUs (Intel Xeon).", "PBEsol Fermi sheets at 295 K, for the sum over their triangles, in our DFT code (10 atoms): 66 s on 16 vCPUs (AMD EPYC).", "LAK Fermi sheets at 295 K, for the sum over their triangles, in our DFT code (10 atoms): 74 s on 16 vCPUs (AMD EPYC).", "HSE06 Fermi sheets at 295 K, for the sum over their triangles, in our DFT code (10 atoms): 121 s on 16 vCPUs (AMD EPYC).", "r²SCAN with spin–orbit coupling Fermi sheets at 295 K, for the sum over their triangles, in our DFT code (10 atoms): 383 s on 16 vCPUs (Intel Xeon)."]}